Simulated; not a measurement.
{"formula": "Sr2Ti3O8", "space_group": "C2/m", "property": "Raman spectrum", "method": {"name": "harmonic modes at Γ, from force constants, Born charges and Raman tensors by perturbation theory in r²SCAN, with Placzek's formula for a powder's areas at 532 nm and 300 K, off resonance", "program": "The DFT code, with our own scripts for the modes, their symmetries and their areas", "known_error": "In our tests on 40 insulators, half of 110 measured Raman lines were met within 1.4%, and nine in ten within 7%; the line of largest area was the one that is measured strongest in 8 of 10 crystals (whose spectra we took from memory), and no efficiency was set against a measured one."}, "notes": ["Strongest means of largest area. Widths aren't calculated, and a narrow line may stand taller.", "Only a few kinds of bond are examined in naming a mode's motion, so it may also stretch others.", "Wavevectors q are in the reciprocal axes of the conventional cell.", "The remaining notes are on the crystal's structure and ground state.", "In a wide-gap oxide of Ti, V, Nb, Ta, Mo or W, the gap in r²SCAN is typically 0 to 15% below the measured edge of absorption, by our tests."], "caution": "Some of these results are doubtful; see the notes after them.", "structure": {"cell": {"a": 11.724, "b": 6.137, "c": 5.12, "beta": 110.07}, "sites": [["Sr", "4i", 0.2758, 0, 0.832], ["Ti", "2a", 0, 0, 0], ["Ti", "4h", 0, 0.2652, 0.5], ["O", "4i", 0.0947, 0, 0.3994], ["O", "4i", 0.3988, 0, 0.5316], ["O", "8j", 0.0961, 0.2176, 0.8861]], "relaxed_in": "r²SCAN", "starting_structure": "a calculated one, made by putting other elements into a structure from the Materials Project or the Crystallography Open Database and relaxing it with the learned potential PET-OMat"}, "values": {"lines_allowed_by_symmetry": 18, "strongest_line_cm-1": 694, "strongest_line_percent_of_area": 15, "strongest_line_efficiency_1e-9_per_cm_per_sr": 120, "total_efficiency_1e-9_per_cm_per_sr": 810, "lines": [{"frequency_cm-1": 48, "symmetry": "Bg", "area_percent_of_strongest": null, "kinetic_energy_and_motion": "Ti 84%; stretches Ti–O"}, {"frequency_cm-1": 143, "symmetry": "Bg", "area_percent_of_strongest": 57, "kinetic_energy_and_motion": "Sr 77%"}, {"frequency_cm-1": 147, "symmetry": "Ag", "area_percent_of_strongest": 6, "kinetic_energy_and_motion": "Sr 98%"}, {"frequency_cm-1": 155, "symmetry": "Ag", "area_percent_of_strongest": 14, "kinetic_energy_and_motion": "Sr 98%"}, {"frequency_cm-1": 223, "symmetry": "Bg", "area_percent_of_strongest": 2, "kinetic_energy_and_motion": "O 82%"}, {"frequency_cm-1": 250, "symmetry": "Ag", "area_percent_of_strongest": 44, "kinetic_energy_and_motion": "O 99%"}, {"frequency_cm-1": 307, "symmetry": "Bg", "area_percent_of_strongest": 5, "kinetic_energy_and_motion": "Ti 62%, O 30%"}, {"frequency_cm-1": 362, "symmetry": "Bg", "area_percent_of_strongest": 45, "kinetic_energy_and_motion": "O 77%, Ti 23%"}, {"frequency_cm-1": 369, "symmetry": "Ag", "area_percent_of_strongest": 88, "kinetic_energy_and_motion": "O 93%; stretches Ti–O"}, {"frequency_cm-1": 381, "symmetry": "Bg", "area_percent_of_strongest": 64, "kinetic_energy_and_motion": "O 96%; stretches Ti–O"}, {"frequency_cm-1": 393, "symmetry": "Ag", "area_percent_of_strongest": 35, "kinetic_energy_and_motion": "O 69%, Ti 30%"}, {"frequency_cm-1": 421, "symmetry": "Bg", "area_percent_of_strongest": 16, "kinetic_energy_and_motion": "O 95%; stretches Ti–O"}, {"frequency_cm-1": 438, "symmetry": "Ag", "area_percent_of_strongest": 10, "kinetic_energy_and_motion": "O 64%, Ti 35%"}, {"frequency_cm-1": 537, "symmetry": "Ag", "area_percent_of_strongest": 11, "kinetic_energy_and_motion": "O 89%"}, {"frequency_cm-1": 551, "symmetry": "Bg", "area_percent_of_strongest": 84, "kinetic_energy_and_motion": "O 92%; stretches Ti–O"}, {"frequency_cm-1": 586, "symmetry": "Ag", "area_percent_of_strongest": 29, "kinetic_energy_and_motion": "O 88%; stretches Ti–O"}, {"frequency_cm-1": 679, "symmetry": "Ag", "area_percent_of_strongest": 71, "kinetic_energy_and_motion": "O 100%; stretches Ti–O"}, {"frequency_cm-1": 694, "symmetry": "Ag", "area_percent_of_strongest": 100, "kinetic_energy_and_motion": "O 96%; stretches Ti–O"}], "optical_modes_by_where_symmetry_allows_them": {"Raman": "10Ag + 8Bg", "infrared": "7Au + 11Bu"}, "mean_electronic_permittivity": 4.35}, "ground_state": {"method": "r²SCAN", "program": "dft", "energy_above_hull_meV_per_atom": 46, "magnetic_order": "none"}, "notes_on_the_results": {"notes": ["Its lines under 50 cm⁻¹ aren't counted among the strongest, in the shares or in the efficiencies. They lie close to the laser's own line, and their areas go nearly as the inverse square of an unsure frequency. As calculated, and in percent of the strongest line above 50 cm⁻¹, the area is 1718 at 48 cm⁻¹.", "The line at 369 cm⁻¹ is 88% as strong as the strongest, so a small error could make them change places.", "In the vibration at 694 cm⁻¹, with the largest move of an atom taken as 0.1 Å, the first-order changes of length include −0.01 to +0.10 Å for Ti–O (1.91 to 2.13 Å long, and changing most at 1.96) and −0.10 to −0.02 Å for Sr–O (2.42 to 2.59 Å long, and changing most at 2.49).", "For the three strongest lines above 50 cm⁻¹, the sites with at least 15% of the kinetic energy are: O3 (57%) and O1 (32%) in the Ag line at 694 cm⁻¹; O1 (52%) and O3 (33%) in the Ag line at 369 cm⁻¹; O3 (83%) in the Bg line at 551 cm⁻¹. An element's sites are numbered in the structure's order.", "Its harmonic spectrum, by frozen waves, has a mode of 30i cm⁻¹ at q = (0, 0, 1/2), so the crystal may distort at 0 K, and all of this is for the undistorted structure."]}, "run_times": {"this_property": ["r²SCAN DFPT Γ-point phonons, permittivity and Born charges with their ground state (13 atoms, 60 k-points, further k-points of its own for the field's response): 26 s on 16 vCPUs (AMD EPYC).", "r²SCAN DFPT Γ-point phonons with their ground state (13 atoms, 216 k-points): 36 s on 16 vCPUs (AMD EPYC).", "r²SCAN DFPT Raman tensors and χ⁽²⁾ with their ground state (13 atoms, 3×3×3 k-mesh, 80-point k-mesh for the density and further k-points of its own for the field's response): 38 s on 16 vCPUs (AMD EPYC).", "Together these used 27 vCPU-minutes."]}}